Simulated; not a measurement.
{"formula": "Cu3Zn(OH)6Cl2", "space_group": "R-3m", "property": "infrared spectrum", "method": {"name": "r²SCAN, from the harmonic vibrations at Γ and the Born charges, with those charges from Berry phases, and with the electronic permittivity in HSE06", "program": "dft", "known_error": "In our tests of r²SCAN on 200 measured infrared and Raman lines of 41 crystals, half of the frequencies were within 1.6% and nine in ten within 7%, soft ones worst, but no intensity was compared with a measurement; none of those tests was on a magnet."}, "notes": ["In our tests HSE06's electronic permittivity was 5% below the measured one in MnO, and 7 to 25% below PBEsol+U's in four oxides.", "By symmetry, the optical modes are 5A1g + 7Eg, seen in Raman spectra alone; 7A2u + 10Eu, seen in infrared spectra alone; and 3A1u + 2A2g, seen in neither.", "The magnetic order has less symmetry than the atoms, and the modes are averaged over its domains, so any splitting that it causes is left out.", "The lines are at their harmonic, transverse frequencies. Stability away from Γ wasn't calculated. Intensities are areas, averaged over directions and for a mole of the formula as it's written. A relative one has the largest as 100, and is null where symmetry forbids the line. Brackets give the direction of the field that is absorbed. Only the main shares of the kinetic energy are given.", "Harmonic stretches of bonds to H lie several per cent above the real ones.", "The remaining notes are on the crystal's structure and ground state.", "r²SCAN can choose the wrong magnetic order, or give one to a crystal that really has none."], "caution": "The crystal's structure or ground state is in some doubt; see the notes after the results.", "structure": {"cell": {"a": 6.863, "c": 13.907}, "sites": [["Cu", "9d", 0.5, 0, 0.5], ["Zn", "3a", 0, 0, 0], ["O", "18h", 0.1265, 0.8735, 0.1067], ["H", "18h", 0.1319, 0.8681, 0.5888], ["Cl", "6c", 0, 0, 0.3112]], "relaxed_in": "r²SCAN", "starting_structure": "a measured one from the Crystallography Open Database"}, "values": {"infrared_active_lines": 17, "strongest_line_cm-1": 3454, "its_intensity_km_per_mol": 6675, "total_intensity_km_per_mol": 13864, "highest_polar_longitudinal_frequency_cm-1": 3541, "lines": [{"frequency_cm-1": 88, "symmetry": "Eu (⊥ c)", "relative_intensity": 0, "raman_active": false, "kinetic_energy": "Cu 40%, Zn 36%"}, {"frequency_cm-1": 109, "symmetry": "Eu (⊥ c)", "relative_intensity": 2, "raman_active": false, "kinetic_energy": "Cu 53%, Cl 44%"}, {"frequency_cm-1": 118, "symmetry": "A1u", "relative_intensity": null, "raman_active": false, "kinetic_energy": "Cu 79%, O 18%"}, {"frequency_cm-1": 121, "symmetry": "Eg", "relative_intensity": null, "raman_active": true, "kinetic_energy": "Cl 93%"}, {"frequency_cm-1": 139, "symmetry": "A1g", "relative_intensity": null, "raman_active": true, "kinetic_energy": "Cl 95%"}, {"frequency_cm-1": 151, "symmetry": "A2u (∥ c)", "relative_intensity": 4, "raman_active": false, "kinetic_energy": "Cl 68%, Cu 31%"}, {"frequency_cm-1": 164, "symmetry": "Eu (⊥ c)", "relative_intensity": 0, "raman_active": false, "kinetic_energy": "Cu 49%, Zn 30%, Cl 15%"}, {"frequency_cm-1": 165, "symmetry": "A2u (∥ c)", "relative_intensity": 0, "raman_active": false, "kinetic_energy": "Zn 43%, Cu 40%"}, {"frequency_cm-1": 209, "symmetry": "Eu (⊥ c)", "relative_intensity": 1, "raman_active": false, "kinetic_energy": "Cu 60%, O 18%"}, {"frequency_cm-1": 238, "symmetry": "Eg", "relative_intensity": null, "raman_active": true, "kinetic_energy": "O 92%", "motion": "shifts OH groups"}, {"frequency_cm-1": 290, "symmetry": "A2g", "relative_intensity": null, "raman_active": false, "kinetic_energy": "O 92%", "motion": "shifts OH groups"}, {"frequency_cm-1": 293, "symmetry": "A2u (∥ c)", "relative_intensity": 0, "raman_active": false, "kinetic_energy": "Cu 51%, Zn 36%"}, {"frequency_cm-1": 339, "symmetry": "Eu (⊥ c)", "relative_intensity": 4, "raman_active": false, "kinetic_energy": "O 78%", "motion": "shifts OH groups"}, {"frequency_cm-1": 365, "symmetry": "Eg", "relative_intensity": null, "raman_active": true, "kinetic_energy": "O 90%", "motion": "shifts OH groups"}, {"frequency_cm-1": 380, "symmetry": "A2u (∥ c)", "relative_intensity": 6, "raman_active": false, "kinetic_energy": "O 66%, Cu 28%", "motion": "shifts OH groups"}, {"frequency_cm-1": 392, "symmetry": "A1g", "relative_intensity": null, "raman_active": true, "kinetic_energy": "O 92%", "motion": "shifts OH groups"}, {"frequency_cm-1": 435, "symmetry": "A1u", "relative_intensity": null, "raman_active": false, "kinetic_energy": "O 72%, Cu 21%", "motion": "shifts OH groups"}, {"frequency_cm-1": 459, "symmetry": "Eg", "relative_intensity": null, "raman_active": true, "kinetic_energy": "O 93%", "motion": "shifts OH groups"}, {"frequency_cm-1": 460, "symmetry": "Eu (⊥ c)", "relative_intensity": 8, "raman_active": false, "kinetic_energy": "O 69%, Cu 24%", "motion": "shifts OH groups"}, {"frequency_cm-1": 481, "symmetry": "Eu (⊥ c)", "relative_intensity": 5, "raman_active": false, "kinetic_energy": "O 76%, Cu 15%", "motion": "shifts OH groups"}, {"frequency_cm-1": 502, "symmetry": "A1g", "relative_intensity": null, "raman_active": true, "kinetic_energy": "O 94%", "motion": "shifts OH groups"}, {"frequency_cm-1": 503, "symmetry": "A2u (∥ c)", "relative_intensity": 0, "raman_active": false, "kinetic_energy": "O 86%", "motion": "shifts OH groups"}, {"frequency_cm-1": 738, "symmetry": "Eg", "relative_intensity": null, "raman_active": true, "kinetic_energy": "H 94%", "motion": "turns OH groups"}, {"frequency_cm-1": 778, "symmetry": "A2u (∥ c)", "relative_intensity": 14, "raman_active": false, "kinetic_energy": "H 97%", "motion": "turns OH groups"}, {"frequency_cm-1": 789, "symmetry": "Eu (⊥ c)", "relative_intensity": 0, "raman_active": false, "kinetic_energy": "H 93%", "motion": "turns OH groups"}, {"frequency_cm-1": 908, "symmetry": "A1g", "relative_intensity": null, "raman_active": true, "kinetic_energy": "H 96%", "motion": "turns OH groups"}, {"frequency_cm-1": 916, "symmetry": "A2g", "relative_intensity": null, "raman_active": false, "kinetic_energy": "H 92%", "motion": "turns OH groups"}, {"frequency_cm-1": 956, "symmetry": "A1u", "relative_intensity": null, "raman_active": false, "kinetic_energy": "H 89%", "motion": "turns OH groups"}, {"frequency_cm-1": 978, "symmetry": "Eg", "relative_intensity": null, "raman_active": true, "kinetic_energy": "H 93%", "motion": "turns OH groups"}, {"frequency_cm-1": 980, "symmetry": "Eu (⊥ c)", "relative_intensity": 5, "raman_active": false, "kinetic_energy": "H 91%", "motion": "turns OH groups"}, {"frequency_cm-1": 3454, "symmetry": "Eu (⊥ c)", "relative_intensity": 100, "raman_active": false, "kinetic_energy": "H 94%", "motion": "stretches O–H"}, {"frequency_cm-1": 3455, "symmetry": "Eg", "relative_intensity": null, "raman_active": true, "kinetic_energy": "H 94%", "motion": "stretches O–H"}, {"frequency_cm-1": 3494, "symmetry": "A2u (∥ c)", "relative_intensity": 58, "raman_active": false, "kinetic_energy": "H 94%", "motion": "stretches O–H"}, {"frequency_cm-1": 3503, "symmetry": "A1g", "relative_intensity": null, "raman_active": true, "kinetic_energy": "H 94%", "motion": "stretches O–H"}]}, "ground_state": {"method": "r²SCAN", "program": "dft", "energy_above_hull_meV_per_atom": 0, "magnetic_order": "antiferromagnetic"}, "notes_on_the_results": {"notes": ["Only a few kinds of bond are examined in naming a mode's motion, so it may also stretch others. The measured lines, matched by symmetry and order, are from Li et al. (arXiv:2002.04042).", "The Born charges, as means over directions and each element's atoms, are 1.88 for Cu, 2.21 for Zn, −1.42 for O, 0.57 for H and −1.35 for Cl. A line's dipole needn't follow from the mean Born charges, since their principal values run from 1.50 to 2.31 for Cu, from 1.88 to 2.87 for Zn, from −1.67 to −1.08 for O and from 0.13 to 1.31 for H.", "The remaining notes are on the crystal's structure and ground state.", "Learned potentials relaxed some other structures of this formula and put them higher, and DFT didn't calculate them, so one may still be lower.", "A non-collinear magnetic order, of which none was calculated, is likely to be lower.", "In its magnetic order, a distortion strains the crystal by up to 0.3% and shifts atoms by up to 0.02 Å, which is averaged out in the structure that is given.", "Without a U, the gap in r²SCAN of a compound with moments on an open d shell can be several times too narrow."]}, "run_times": {"this_property": ["r²SCAN finite-difference Γ-point phonons with their ground state (36 atoms, 60 k-points, spin-polarised): 18 min on 16 vCPUs (AMD EPYC).", "r²SCAN single point with Berry-phase polarisation, 55 runs (36 atoms, 144 k-points, spin-polarised): 32 s to 2.2 min each on 16 vCPUs, summing to 79 min.", "HSE06 single point (36 atoms, 24 k-points, spin-polarised): 55 s on 16 vCPUs (AMD EPYC).", "HSE06 DFPT permittivity and Born charges with their ground state (36 atoms, 24 k-points, further k-points of its own for the field's response, spin-polarised): 6.3 min on 32 vCPUs (AMD EPYC).", "Together these used 29 vCPU-hours."]}}